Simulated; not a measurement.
{"formula": "C12H8O4", "space_group": "C2/c", "property": "effective masses", "method": {"name": "r²SCAN+rVV10 without spin–orbit coupling or phonons, as the bare bands' conductivity masses, averaged over each edge's carriers at 300 K", "program": "The DFT code and BoltzTraP2 26.3.1", "known_error": "We have no test on crystals of molecules, whose masses depend strongly on the functional, and whose real carriers often hop as small polarons."}, "notes": ["A carrier's mass is the harmonic mean over directions.", "The distance to the next band is the least at one k-point, among the states within 0.1 eV of the edge.", "Values are capped at 50 mₑ. A heavier mass is only rough, and the interpolation's noise can make it far too light.", "Coordinates of k are in the reciprocal axes of the conventional cell.", "The remaining notes are on the crystal's structure and ground state.", "In a crystal of molecules, the gap in r²SCAN+rVV10 was typically 35 to 45% narrower than by G₀W₀ in our tests."], "structure": {"cell": {"a": 4.95, "b": 18.853, "c": 9.367, "beta": 96.34}, "sites": [["C", "8f", 0.0979, 0.1096, 0.1995], ["C", "8f", 0.1024, 0.0197, 0.7021], ["C", "8f", 0.1036, 0.148, 0.7042], ["C", "8f", 0.1721, 0.1746, 0.1241], ["C", "8f", 0.1955, 0.046, 0.1545], ["C", "8f", 0.2027, 0.0851, 0.6569], ["H", "8f", 0.0628, 0.2869, 0.9887], ["H", "8f", 0.1405, 0.4147, 0.4153], ["H", "8f", 0.1861, 0.1978, 0.6711], ["H", "8f", 0.1584, 0.4538, 0.9235], ["O", "8f", 0.0148, 0.2247, 0.1001], ["O", "8f", 0.0873, 0.3284, 0.9231]], "relaxed_in": "r²SCAN+rVV10", "starting_structure": "a measured one from the Crystallography Open Database"}, "values": {"electron_mass_mₑ": 2.3, "electron_masses_by_direction_mₑ": {"along b": 1.2, "at 4° from [10−1]": 3.0, "at 30° from [101]": 7.1}, "electron_density_of_states_mass_mₑ": 4.0, "effective_density_of_conduction_states_at_300_K_per_cm3": 2e+20, "conduction_bottom_at": "zone-boundary point k = (0, 1, 0)", "distance_to_the_next_conduction_band_eV": 0.03, "hole_mass_mₑ": 1.5, "hole_masses_by_direction_mₑ": {"at 17° from a": 0.83, "at 17° from the normal to the ab plane": 1.2, "along b": "over 50"}, "hole_density_of_states_mass_mₑ": 2.7, "effective_density_of_valence_states_at_300_K_per_cm3": 1.1e+20, "valence_top_at": "zone-boundary point k = (0.5, 0.5, 0)", "distance_to_the_next_valence_band_eV": 0.43}, "ground_state": {"method": "r²SCAN+rVV10", "program": "dft", "energy_above_hull_meV_per_atom": 182, "magnetic_order": "none"}, "notes_on_the_results": {"notes": ["Holes, whose edge lies at the zone-boundary point k = (0.5, 0.5, 0): 0.83 mₑ at 17° from a, 1.25 at 17° from the normal to the ab plane and 980 along b, with a harmonic mean of 1.49. Their density-of-states mass, with all bands and valleys, is 2.70 mₑ. At the edge's own wavevector, the next band lies 0.65 eV lower. Among the states within 0.1 eV of the edge, that vertical distance falls to about 0.43 eV.", "The remaining notes are on the crystal's structure and ground state.", "Its volume ends 7% smaller than in the measured structure from which it began. The calculation leaves out thermal and zero-point expansion."]}, "run_times": {"this_property": ["r²SCAN+rVV10 single point with band energies, 7 runs (48 atoms, 24 k-points): from 7 s (bands at 2 k-points) to 44 s (bands at 320 k-points) on 16 vCPUs (Intel Xeon), summing to 2.8 min.", "BoltzTraP2, band interpolation and Boltzmann transport (48 atoms, 5 bands, 625 irreducible k-points): 17 s on 4 vCPUs (AMD EPYC).", "Together these used 46 vCPU-minutes."]}}